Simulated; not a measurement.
{"formula": "TaAgAu", "space_group": "P4/nmm", "property": "orbital make-up of the electronic states", "method": {"name": "r²SCAN, with Löwdin's projections of the states", "program": "our DFT code", "known_error": "In our tests on 61 crystals, our DFT code and VASP agreed within 0.05 eV on a centre and 1 point on a share nine times in ten, but another choice of orbitals often changes a share by 10 to 60% of itself, and typically moves a centre by 0.1 eV, or by 0.3 for an early metal's d and 0.7 for a metal's p."}, "notes": ["Our DFT code projects the states on free atoms' orbitals, made orthogonal by Löwdin's method, and our own script averages over energy, so counts and shares are approximate.", "A shell's centre is the mean energy of the middle 80% of its filled states, over all its element's atoms, and its marks are the means around their 10% and 90% points. Its count includes its share of the bonds, so a formally empty shell has one too.", "Energies are from the Fermi level, and states are counted down to −12 eV, or −17 for Ta 5d. A shell may have gaps between its marks, so its centre is a mean and needn't be a level. Weight in a distant band can pull a mark far out, and the centre too.", "Densities of states are of both spins, and are converged to about 5%, except beside narrow peaks and in dips. Those at the Fermi level are averaged over about 0.1 eV, so beside a steep edge they take in its tail.", "The rest of the states lies in shells that aren't named, such as most elements' outer s, or in no orbital, as between the atoms. Most metals' empty p shells aren't projected on, so their neighbours' counts and shares take in part of that weight.", "These states are calculated without spin–orbit coupling, which would split Au 5d and Ta 5d."], "structure": {"origin_choice": 2, "cell": {"a": 2.862, "c": 12.776}, "sites": [["Ta", "2c", 0.25, 0.25, 0.0869], ["Ag", "2c", 0.25, 0.25, 0.4179], ["Au", "2c", 0.25, 0.25, 0.7503]], "relaxed_in": "r²SCAN", "starting_structure": "a calculated one from the Alexandria database"}, "values": {"filled_shells": {"Ta 5d": {"electrons_per_atom": 4.0, "centre_eV": -2.26, "lower_mark_eV": -5.5, "upper_mark_eV": -0.5}, "Ag 4d": {"electrons_per_atom": 9.9, "centre_eV": -4.65, "lower_mark_eV": -6.2, "upper_mark_eV": -3.3}, "Au 5d": {"electrons_per_atom": 9.6, "centre_eV": -5.1, "lower_mark_eV": -6.6, "upper_mark_eV": -3.0}}, "states_at_the_fermi_level_per_eV_per_atom": 0.35, "mean_states_per_eV_per_atom_in_ranges_from_the_fermi_level": {"−1.5 to 0 eV": 0.54, "−0.3 to 0 eV": 0.43, "0 to 0.3 eV": 0.32, "0 to 1.5 eV": 0.42}, "shares_at_the_fermi_level_percent": {"Ta 5d": 54, "Au 5d": 7, "Ag 4d": 3, "the rest": 36}, "states_at_the_fermi_level_per_eV_per_atom_of_its_element": {"Ta 5d": 0.57, "Ag 4d": 0.031, "Au 5d": 0.073}}, "ground_state": {"method": "r²SCAN", "program": "our DFT code", "energy_above_hull_meV_per_atom": 26, "magnetic_order": "none"}, "notes_on_the_results": {"notes": ["Within 1.5 eV of the Fermi level the density of states, per eV and atom and averaged over about 0.1 eV, is highest (0.73) at −1.40 eV. Within 1.5 eV of the Fermi level it is lowest (0.30) at +0.35 eV."]}, "run_times": {"this_property": ["Our DFT code, r²SCAN single point with density of states (6 atoms, 432 k-points, 3,174-point k-mesh for the density of states): 30 s on 4 vCPUs (AMD EPYC)."]}}